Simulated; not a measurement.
{"material": "Fm-3m Al(100) on Im-3m W(100)", "family": "joints between two conductors", "design": {"substrate": "W", "film": "Al", "fit": 1}, "method": "One abrupt interface between two stoichiometric slabs in vacuum, at 0 K, with the film strained to the substrate. Indices are on the axes of each space group's standard setting. Each crystal was relaxed beforehand in r²SCAN+rVV10 in VASP. The learned potential PET-MAD ranked its faces and endings, and with D3 chose the arrangement, and but for magnetic metals and some other magnets set the film's thinning and inner displacements and each slab's far face, which DFT holds as they are. r²SCAN+rVV10 in our DFT code (PAW, 480 eV, dipole correction) relaxed up to 6 Å on each side of the interface, and the same atoms of each slab alone, for up to three pairs of endings. The values are those of the pair with the highest work of separation less the cost of its two cuts, which is the potential's less what the bare slabs gain in DFT.", "check_against_measurements": {"summary": "The works were compared with published values for 30 pairs. The 6 pairs of solid elements, whose values rest on estimated surface energies, were 0.27 J/m² off (root mean square), but the 24 of a metal on a carbide, nitride or boride, mostly measured as liquid drops and then raised by 28% (the median by which the solid metals' calculated surface energies exceed their liquids' measured surface tensions), were 1.3 J/m² too high on average, and their differences hardly beat predicting none (1.15 against 1.26 J/m²). The work functions of 41 faces, nearly all of elements, were 0.31 eV off, and 0.11 eV too low on average. Works between other compounds, and the distance, are unchecked. About a fifth of the library was added after this comparison: most of its magnets, ordered alloys and semimetals, every crystal of over 24 atoms, and those with Pr, Nd or a noble gas.", "properties": {"work of separation": {"bar": "missed, with an error in a change of 1.18 J/m², against a bar of 0.45 and 1.44 for predicting no change", "least_change_taken_as_resolved": "1.45 J/m²"}, "contact potential": {"bar": "missed, with an error in a change of 0.41 eV, against a bar of 0.30 and 0.82 for predicting no change", "least_change_taken_as_resolved": "0.45 eV"}}}, "warnings": ["Nothing tests how far the two crystals would react in time, or whether this interface could be grown. Other faces, endings or oxygen contents can give very different values."], "caution": "Some of these results are doubtful; see the notes after them.", "substrate": {"formula": "W", "space_group": "Im-3m", "lattice_lengths_A": [3.159, 3.159, 3.159], "face": "(100)", "cells_in_the_ending": 1, "outer_planes_before_relaxing": "W, W at 1.6 Å", "bare_work_function_eV": 4.46}, "film": {"formula": "Al", "space_group": "Fm-3m", "lattice_lengths_A": [3.978, 3.978, 3.978], "face": "(100)", "cells_in_the_ending": 1, "outer_planes_before_relaxing": "Al, Al at 2.0 Å", "note": "The lattice lengths are the unstrained crystal's, and the bare levels the strained film's.", "bare_work_function_eV": 4.4}, "fit": "5 cells of Al(100) on 4 of W(100), with [031] along [001], in 39.9 Å² and 62 atoms; the film is strained by +0.4% and +0.4% in the plane and −0.4% along its normal", "values": {"work_of_separation_J_per_m2": 4.85, "shortest_distance_across_A": 2.64, "contact_potential_eV": -0.05}, "standard_errors": {}, "definitions": {"work_of_separation_J_per_m2": "The energy to part the interface into two relaxed slabs, with the film still strained.", "shortest_distance_across_A": "The shortest distance between an atom of the substrate and one of the film.", "contact_potential_eV": "The film's work function less the substrate's, on the bare faces that join."}, "search": ["the learned potential PET-MAD, with D3's dispersion, relaxed 32 placings, and has a work of separation of 4.94 J/m² for this one"], "other_endings": [], "bonding": "shortest distance across 2.64 Å (Al–W, the film's atom first); contacts within 1.17 times their covalent radii and 0.7 Å of both atoms' shortest: Al–W 55.1 per nm² at 2.64–3.18 Å", "structure": {"cell_A": [[6.318, 0.0, 0.0], [0.0, 6.318, 0.0], [0.0, 0.0, 38.4]], "symbols": "W W W W W W W W W W W W W W W W W W W W W W W W W W W W W W W W Al Al Al Al Al Al Al Al Al Al Al Al Al Al Al Al Al Al Al Al Al Al Al Al Al Al Al Al Al Al", "substrate_atoms": 32, "positions_from_the_learned_potential_A": [[1.59, 1.58, 7.65], [0.0, 3.16, 9.05], [1.58, 1.58, 10.7], [0.0, 3.16, 12.24], [1.58, 1.58, 13.84], [6.32, 3.16, 15.39], [1.58, 1.58, 17.0], [6.31, 0.0, 18.6], [1.59, 4.74, 7.65], [0.0, 0.0, 9.05], [1.58, 4.74, 10.7], [0.0, 6.32, 12.24], [1.58, 4.74, 13.84], [6.32, 0.0, 15.4], [1.58, 4.74, 17.0], [6.31, 3.16, 18.46], [4.74, 1.58, 7.65], [3.16, 3.16, 9.05], [4.74, 1.58, 10.7], [3.16, 3.16, 12.24], [4.74, 1.58, 13.84], [3.16, 3.16, 15.4], [4.74, 1.58, 16.99], [3.16, 0.0, 18.46], [4.74, 4.74, 7.65], [3.16, 0.0, 9.05], [4.74, 4.74, 10.7], [3.16, 6.32, 12.24], [4.74, 4.74, 13.84], [3.16, 0.0, 15.39], [4.74, 4.74, 17.0], [3.16, 3.16, 18.56], [5.67, 4.43, 30.75], [6.3, 0.01, 28.73], [5.68, 4.43, 26.72], [6.31, 0.01, 24.54], [5.43, 4.25, 22.74], [6.31, 0.0, 21.4], [0.62, 1.9, 30.75], [1.25, 3.8, 28.73], [0.62, 1.91, 26.72], [1.27, 3.83, 24.75], [0.85, 2.09, 22.73], [1.62, 4.71, 20.02], [3.15, 3.17, 30.75], [3.78, 5.06, 28.73], [3.15, 3.17, 26.72], [3.81, 5.05, 24.75], [3.15, 3.16, 21.72], [4.7, 4.7, 20.02], [4.41, 0.64, 30.75], [5.04, 2.54, 28.73], [4.41, 0.64, 26.72], [5.03, 2.51, 24.75], [4.23, 0.87, 22.74], [4.7, 1.61, 20.02], [1.88, 5.69, 30.75], [2.51, 1.27, 28.73], [1.88, 5.7, 26.72], [2.48, 1.29, 24.74], [2.07, 5.44, 22.73], [1.6, 1.62, 20.01]], "relaxed_positions_A": [[1.59, 1.58, 7.65], [0.0, 3.16, 9.05], [1.58, 1.58, 10.7], [0.0, 3.16, 12.24], [1.58, 1.58, 13.85], [6.32, 3.16, 15.38], [1.58, 1.58, 17.0], [6.32, 0.0, 18.58], [1.59, 4.74, 7.65], [0.0, 0.0, 9.05], [1.58, 4.74, 10.7], [0.0, 6.32, 12.24], [1.58, 4.74, 13.85], [6.32, 0.0, 15.4], [1.58, 4.74, 17.0], [6.32, 3.16, 18.47], [4.74, 1.58, 7.65], [3.16, 3.16, 9.05], [4.74, 1.58, 10.7], [3.16, 3.16, 12.24], [4.74, 1.58, 13.85], [3.16, 3.16, 15.39], [4.74, 1.58, 17.0], [3.16, 0.0, 18.47], [4.74, 4.74, 7.65], [3.16, 0.0, 9.05], [4.74, 4.74, 10.7], [3.16, 6.32, 12.24], [4.74, 4.74, 13.85], [3.16, 0.0, 15.38], [4.74, 4.74, 17.0], [3.16, 3.16, 18.53], [5.68, 4.43, 30.74], [6.31, 0.0, 28.71], [5.68, 4.43, 26.71], [6.31, 0.01, 24.57], [5.44, 4.29, 22.73], [6.32, 0.0, 21.33], [0.62, 1.9, 30.74], [1.25, 3.8, 28.71], [0.62, 1.9, 26.71], [1.27, 3.82, 24.73], [0.86, 2.05, 22.72], [1.62, 4.71, 20.02], [3.15, 3.16, 30.74], [3.78, 5.06, 28.71], [3.15, 3.17, 26.71], [3.8, 5.05, 24.73], [3.15, 3.16, 21.71], [4.71, 4.69, 20.02], [4.41, 0.64, 30.74], [5.04, 2.53, 28.71], [4.41, 0.64, 26.71], [5.03, 2.51, 24.73], [4.28, 0.87, 22.73], [4.69, 1.61, 20.02], [1.89, 5.69, 30.74], [2.52, 1.27, 28.71], [1.89, 5.69, 26.71], [2.5, 1.28, 24.73], [2.03, 5.45, 22.73], [1.61, 1.63, 20.02]], "largest_force_eV_per_A": 0.015}, "notes_on_the_results": {"warnings": ["The joined cell has rearranged, moving an atom of Al in Al by 1.2 Å, and another search could end elsewhere."]}, "run_times": ["structure search with the learned potential PET-MAD and D3 (62 atoms): 105 s on 16 vCPUs (AMD EPYC).", "r²SCAN+rVV10 relaxation of a slab in our DFT code, 3 runs (30 to 62 atoms): 45 to 91 s each on 16 vCPUs (AMD EPYC, Intel Xeon).", "r²SCAN+rVV10 single point of a slab in our DFT code, 3 runs (30 to 62 atoms): 12 to 96 s each on 16 vCPUs (AMD EPYC, Intel Xeon)."]}